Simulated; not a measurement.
{"formula": "MoCrC", "space_group": "P2_1/c", "property": "magnetic moments under pressure", "method": {"name": "r²SCAN, from cells of slightly less and more volume with the shape and atoms relaxed, at 0 K", "program": "dft", "known_error": "In our tests of r²SCAN on three strongly magnetic metals, the net moment's fall with pressure was within 12% of the measured one in two of them, but three times too small in YFe₂, and in 29 crystals whose d ln m/d ln V was 1 or more, another meta-GGA found no magnetic order in half, and typically differed by a factor of two in the rest."}, "notes": ["r²SCAN can give V, Cr or Mn moments that are too large, or that the real metal lacks, and may then make it far too soft. In one test, on ten metals in which a third or more of the atoms were of those elements and had at least 1 μB, three bulk moduli were 24 to 43% below the measured ones, and the rest within 18%.", "The remaining notes are on the crystal's structure and ground state.", "r²SCAN puts the magnetic metals Cr, Fe and Co too low in energy beside many of their compounds, so one that has been made can seem unstable, most of all where that element is among its competing phases.", "r²SCAN can give a metal moments that are too large, or that the real one lacks, and can choose the wrong order."], "structure": {"cell": {"a": 4.638, "b": 5.109, "c": 7.344, "beta": 127.35}, "sites": [["Mo", "4e", 0.1201, 0.0777, 0.3819], ["Cr", "4e", 0.3677, 0.5747, 0.6175], ["C", "4e", 0.3796, 0.7511, 0.3731]], "relaxed_in": "r²SCAN", "starting_structure": "a calculated one from the Alexandria database"}, "values": {"log_moment_slope_with_log_volume": 3.28, "hydrostatic_bulk_modulus_GPa": 199}, "ground_state": {"method": "r²SCAN", "program": "dft", "energy_above_hull_meV_per_atom": 66, "magnetic_order": "antiferromagnetic"}, "notes_on_the_results": {"notes": ["With 2% less and more volume (steps of 0.02 in ln V), and the shape and atoms relaxed, in the same magnetic order, the pressure changes by +4.12 and −3.85 GPa, which is a bulk modulus of 199 GPa. Each 1% of volume changes a by 0.35%, b by 0.35% and c by 0.47%, and the angles too.", "The integral of the spin density's size, which is 0.85 μB per atom, changes by −7.00% when squeezed and by +6.12% when stretched, so d ln m/d ln V is 3.28."]}, "run_times": {"this_property": ["r²SCAN relaxation in a fixed cell, 7 runs (12 atoms, 630 k-points, spin-polarised): from 53 s (2 steps) to 1.8 min (5 steps) on 16 vCPUs (AMD EPYC), summing to 9.1 min."]}}